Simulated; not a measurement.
{"material": "amorphous Sb₄₂As₁₉Se₃₉", "nominal_atomic_percent": {"As": 19.0, "Sb": 42.0, "Se": 39.0}, "how_its_cells_were_made": "A learned potential (a NEP) cooled 6 melts of about 100 atoms (starting temperature 1200 K) at 0.7 K/ps, under 0.3 GPa, and another, PET-MAD, annealed them. VASP, in r²SCAN+rVV10 without spin, then relaxed each glass's atoms and volume at 0 K. The melts were cooled under a load, which was chosen to bring six trial glasses near their measured densities. So fast a quench leaves more disorder than a real glass has, and the composition may really crystallise or unmix.", "cell": "Number 3 of 6. One cell's values scatter about the glass's.", "atoms_in_the_cell": {"As": 19, "Sb": 41, "Se": 38}, "structure": {"method": "A learned potential's quench, last relaxed in r²SCAN+rVV10 by our DFT code.", "cubic_cell_side_angstrom": 14.264, "positions_angstrom": {"As": [[10.45, 8.07, 4.06], [4.0, 13.59, 0.46], [10.3, 4.86, 2.52], [6.34, 14.26, 3.81], [12.8, 3.85, 5.3], [12.47, 9.08, 6.28], [3.31, 6.92, 13.0], [12.19, 4.16, 10.05], [2.56, 11.71, 1.31], [1.24, 13.24, 2.74], [12.79, 7.03, 0.56], [12.72, 1.31, 12.26], [5.94, 12.14, 14.11], [4.33, 5.09, 2.2], [8.49, 3.51, 1.55], [13.66, 0.76, 0.23], [9.56, 1.28, 1.62], [5.55, 7.32, 5.1], [11.78, 4.78, 0.53]], "Sb": [[2.04, 11.57, 9.23], [8.37, 3.92, 13.13], [12.9, 7.22, 3.2], [12.12, 1.97, 2.05], [11.6, 9.97, 12.29], [5.04, 1.04, 11.52], [1.0, 9.23, 5.78], [8.39, 6.18, 9.37], [11.37, 12.09, 7.34], [6.44, 2.36, 7.74], [12.81, 10.05, 8.75], [4.96, 9.63, 6.44], [11.52, 6.58, 6.72], [0.42, 4.36, 7.16], [2.45, 3.9, 3.64], [3.86, 7.57, 3.07], [10.13, 10.77, 3.9], [1.65, 3.08, 10.86], [8.27, 13.87, 10.12], [0.13, 1.88, 4.39], [4.76, 5.5, 11.22], [2.51, 13.07, 5.17], [0.7, 11.69, 13.58], [10.4, 8.15, 14.21], [13.43, 11.67, 3.33], [13.38, 6.34, 8.88], [8.68, 11.03, 7.79], [6.33, 11.81, 2.55], [12.98, 13.12, 11.06], [6.17, 4.09, 3.88], [10.54, 5.71, 12.62], [1.82, 8.44, 11.39], [4.81, 9.05, 13.68], [7.37, 8.21, 12.58], [3.78, 6.12, 6.75], [5.67, 1.87, 2.04], [8.98, 0.29, 4.06], [9.79, 13.28, 13.88], [4.5, 13.03, 8.34], [1.25, 2.87, 0.15], [11.34, 2.1, 6.69]], "Se": [[0.22, 4.45, 12.54], [0.93, 13.85, 9.98], [0.55, 4.62, 1.9], [4.08, 3.34, 12.58], [10.34, 1.28, 12.41], [12.72, 11.56, 0.78], [8.96, 6.86, 2.53], [11.25, 13.93, 9.23], [0.53, 9.09, 13.57], [7.54, 2.15, 10.13], [6.56, 4.95, 7.9], [10.36, 3.78, 8.48], [7.94, 10.67, 5.31], [12.3, 0.16, 4.04], [2.86, 14.15, 12.65], [6.6, 5.83, 13.53], [5.92, 8.44, 1.7], [8.06, 13.6, 7.53], [1.59, 6.29, 5.25], [13.73, 2.55, 9.1], [2.53, 5.15, 9.62], [1.26, 0.97, 6.46], [6.64, 8.05, 10.09], [9.03, 2.53, 5.41], [8.74, 11.15, 1.7], [0.39, 9.21, 3.11], [9.35, 11.36, 12.11], [3.09, 10.74, 11.49], [9.13, 7.55, 7.32], [5.86, 12.54, 10.47], [0.41, 11.82, 6.22], [3.13, 1.55, 2.54], [3.19, 8.65, 8.06], [10.94, 8.8, 10.07], [3.5, 10.47, 4.46], [4.44, 3.48, 5.79], [3.96, 1.33, 9.03], [7.3, 14.11, 13.61]]}}, "density": {"method": "The volume that VASP's r²SCAN+rVV10 gave after the learned potential's quench.", "known_error": "It was about 4% under the measured density in 32 chalcogenide glasses and films.", "g_per_cm3": 5.39}, "thermal_conductivity": {"method": "Calculated by the harmonic theory of Allen and Feldman, in r²SCAN+rVV10 without spin, by our plane-wave PAW DFT code. That relaxed the cell's atoms again at its volume, to 0.003 eV/Å, and found its force constants by perturbation theory, at 300 eV and Γ. They were interpolated to 4×4×4 wavevectors, with the long-ranged forces of the Born charges. A mode's diffusivity sums its couplings to the others by the heat flux, and we gave that sum's delta function a Gaussian's standard deviation of 0.34 meV, which is four spacings of the lower half of the modes. The modes have Bose–Einstein statistics, and the structure is frozen at every temperature. Anharmonicity, the long free paths of sound waves, any electrons' heat and a film's interfaces are left out.", "known_error": "It usually reads low, and it failed its check on changes. For about 35 chalcogenide glasses and films at room temperature, it gave a median of about 0.75 of the measured value, and 0.6 to 1.15 for eight in ten. Most bulk selenides read about 0.7, as did Ge₂Sb₂Te₅, the best-measured film, while one laboratory's films and two Te-rich glasses mostly read high. It followed the changes among bulk Ge–Ga–Se glasses, but among like tellurides it did worse than assuming none. Other temperatures are unchecked, and many such glasses soften or crystallise below 600 K.", "at_300_k_w_per_m_k": 0.185, "along_x_y_and_z_at_300_k_w_per_m_k": [0.183, 0.19, 0.182], "by_temperature_w_per_m_k": {"100 K": 0.167, "150 K": 0.177, "200 K": 0.182, "250 K": 0.184, "300 K": 0.185, "400 K": 0.186, "500 K": 0.186, "600 K": 0.187}}, "dielectric_response": {"method": "Perturbation theory in r²SCAN+rVV10 by our DFT code, on one shifted k-point, with the ions' part from the harmonic modes at Γ. One soft mode can dominate that part in a cell.", "known_error": "These weren't checked against measurements, and defect levels in a quenched cell's gap can inflate them. In 99 chalcogenide cells the electronic constant was a median 6% above that of a method in VASP, and the static one 9%. In this cell, the program warned that the k-points may be too few for this response.", "electronic_dielectric_constant": 14.2, "static_dielectric_constant": 28.6, "mean_born_charges_e": {"As": -0.29, "Sb": 2.39, "Se": -2.43}}, "run_times": ["r²SCAN+rVV10 relaxation, perturbation theory with a field and Allen–Feldman sums in our DFT code (98 atoms): 975 s on 16 vCPUs (AMD EPYC)."]}